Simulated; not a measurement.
{"formula": "Ba2PtIn6", "space_group": "P-3m1", "property": "plasma frequency and Fermi velocity", "method": {"name": "r²SCAN", "program": "The DFT code and BoltzTraP2 26.3.1", "known_error": "In our tests on 28 metals, its plasma frequencies missed the measured ones by 13% in the median and were mostly too high, most of all in the magnets Fe and FeSn, at 1.7 and 2.6 times the measured."}, "notes": ["BoltzTraP2 interpolated the bands from 1838 irreducible k-points. The sums over the Fermi surface are at 300 K, without spin–orbit coupling. The plasma frequency is Drude's, unscreened. All electrons are taken to have one mean free path λ, which isn't calculated. Correlations that make electrons heavier are left out."], "structure": {"cell": {"a": 6.986, "c": 6.064}, "sites": [["Ba", "2d", "1/3", "2/3", 0.2026], ["Pt", "1a", 0, 0, 0], ["In", "6i", 0.1659, 0.8341, 0.6939]], "relaxed_in": "r²SCAN", "starting_structure": "a calculated one from the Alexandria database"}, "values": {"plasma_frequency_eV": 3.45, "rms_fermi_velocity_1e5_m_per_s": 4.76, "resistivity_times_mean_free_path_1e-16_ohm_m2": 22.0, "lowest_plasma_frequency_eV": 3.41, "highest_plasma_frequency_eV": 3.53, "resistivity_times_mean_free_path_along_best_axis_1e-16_ohm_m2": 21.8, "resistivity_times_mean_free_path_along_worst_axis_1e-16_ohm_m2": 22.1}, "ground_state": {"method": "r²SCAN", "program": "dft", "energy_above_hull_meV_per_atom": 92, "magnetic_order": "none"}, "notes_on_the_results": {"notes": ["The plasma frequency is 3.41 eV in the ab plane and 3.53 along c, with a root mean square of 3.45. On their own k-mesh, these sums have 0.57 states per eV and atom at the Fermi level.", "The resistivity times λ is 22.1 × 10⁻¹⁶ Ω m² in the ab plane and 21.8 along c, with a harmonic mean of 22.0."]}, "run_times": {"this_property": ["r²SCAN single point with band energies (9 atoms, 180 k-points, bands at 51 k-points): 21 s on 4 vCPUs (AMD EPYC).", "r²SCAN single point with band energies, 8 runs (9 atoms, 180 k-points): from 11 s (bands at 100 k-points) to 54 s (bands at 1,838 k-points) on 16 vCPUs (AMD EPYC), summing to 2.8 min.", "BoltzTraP2, band interpolation and Boltzmann transport, 5 runs (9 atoms): from 5 s (4 bands, 51 irreducible k-points) to 27 s (5 bands, 1,838 irreducible k-points) on 4 vCPUs (AMD EPYC), summing to 56 s.", "Together these used 50 vCPU-minutes."]}}